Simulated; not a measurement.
{"formula": "ScNiIr", "space_group": "Imma", "property": "relaxed structure and formation energy", "method": {"name": "r²SCAN", "program": "dft", "known_error": "On alloys and other crystals with few anions or none in our tests, it missed measured formation enthalpies by 0.05 eV per atom and volumes by 1.5% on average. Its competing phases and elements may have used any of our builds. Put on one zero, their energies agreed within 0.13 meV per atom in nine of ten, but about one magnetic run in fifty ended in another state."}, "notes": ["A learned potential took the relaxation's first steps, and DFT finished it. No distortion of lower symmetry was looked for, except any that an order of spins or orbitals brings, so the crystal may be unstable against one.", "The values with spin–orbit coupling rest on a further run, with no atom moved. All the others leave it out.", "The hull is built from a list of measured and predicted phases of these elements, in the same method. Most of those were relaxed by a learned potential and then loosely by DFT, which in a few left the potential's cell as it was.", "In our tests the cohesive energies of 22 transition metals missed by 0.4 eV per atom on average, and a compound carries its elements' errors in proportion.", "The states at the Fermi level are averaged over about 0.1 eV.", "The formation energy is relative to hcp Sc (ferromagnetic in r²SCAN, unlike the real metal; the moments lower that metal by about 40 meV per Sc atom), ferromagnetic fcc Ni and fcc Ir.", "Our list of phases has no other structure of this formula, so none was compared."], "structure": {"cell": {"a": 4.817, "b": 5.252, "c": 7.076}, "sites": [["Sc", "4e", 0, 0.25, 0.6214], ["Ni", "4c", 0.25, 0.25, 0.25], ["Ir", "4a", 0, 0, 0]], "relaxed_in": "r²SCAN", "before_relaxation": {"source": "a calculated one from the Alexandria database", "space_group": "Imma", "cell": {"a": 4.867, "b": 5.283, "c": 7.136}, "sites": [["Sc", "4e", 0, 0.25, 0.6219], ["Ni", "4c", 0.25, 0.25, 0.25], ["Ir", "4a", 0, 0, 0]]}}, "values": {"formation_energy_eV_per_atom": -0.728, "energy_above_hull_meV_per_atom": 20, "cohesive_energy_eV_per_atom": 6.0, "band_gap_eV": 0.0, "states_at_fermi_level_per_eV_per_atom": 0.88, "unenhanced_sommerfeld_coefficient_mJ_per_K2_per_mol_of_atoms": 2.08, "density_g_per_cm3": 10.98, "volume_Å3_per_atom": 14.92, "magnetic_order": "none", "formation_energy_with_spin_orbit_eV_per_atom": -0.734, "band_gap_with_spin_orbit_eV": 0.0, "states_at_fermi_level_with_spin_orbit_per_eV_per_atom": 0.89, "dimensions_of_bonding": 3, "is_polar": false, "nearest_neighbours_Å": {"Ni–Ni": 2.41, "Ni–Ir": 2.51, "Sc–Ir": 2.87}, "neighbours": {"Sc": "6 Ir (4 at 2.87 and 2 at 2.98 Å), 6 Ni (2 at 2.89 and 4 at 3.03 Å) and 4 Sc (2 at 3.02 and 2 at 3.14 Å)", "Ni": "2 Ni at 2.41 Å, 4 Ir at 2.51 Å and 6 Sc (2 at 2.89 and 4 at 3.03 Å) [icosahedron]", "Ir": "4 Ni at 2.51 Å, 2 Ir at 2.63 Å and 6 Sc (4 at 2.87 and 2 at 2.98 Å) [icosahedron]"}, "lowest_mixture_of_other_formulas": [{"formula": "ScIr", "space_group": "Pm-3m", "share_of_atoms": 0.667, "formation_energy_eV_per_atom": -1.122, "structure_is_from": "the Materials Project"}, {"formula": "Ni", "share_of_atoms": 0.333}], "energy_above_that_mixture_meV_per_atom": 20}, "notes_on_the_results": {"notes": ["The relaxed crystal is itself among the listed phases, one from Alexandria.", "No lower state came from starting with parallel or opposed spins."]}, "run_times": {"relaxation_and_ground_state": ["The learned potential PET-OMat, first guess at the structure, which DFT may not use (6 atoms): 9 s on 4 vCPUs (AMD EPYC).", "r²SCAN single point, 13 runs: from 6 s (6 atoms, 384 k-points, light settings) to 28 s (12 atoms, 192 k-points, spin-polarised, light settings) on 4 vCPUs (AMD EPYC), summing to 3.2 min.", "r²SCAN single point, 3 runs (spin-polarised, light settings): from 12 s (6 atoms, 384 k-points) to 16 s (12 atoms, 192 k-points) on 16 vCPUs (AMD EPYC), summing to 40 s.", "r²SCAN relaxation (6 atoms, 432 k-points, 5 steps): 15 s on 4 vCPUs (AMD EPYC).", "r²SCAN single point with band energies (6 atoms, 8×8×8 k-mesh, bands at 369 k-points): 9 s on 16 vCPUs (AMD EPYC).", "r²SCAN single point with density of states (6 atoms, 192 k-points, 1,536-point k-mesh for the density of states): 12 s on 4 vCPUs (AMD EPYC).", "r²SCAN+SOC single point with density of states (6 atoms, 192 k-points, 1,536-point k-mesh for the density of states): 14 s on 16 vCPUs (AMD EPYC).", "Together these used 32 vCPU-minutes."]}}